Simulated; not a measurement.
{"series": "O K edges: perfect cells of amorphous Ga–Zn oxide (Ga:Zn = 1:2)", "what_changes": "the cell, or the atom", "about": "These values are gathered from the members' own records, and the series may have further members that aren't given here. A pair of members is compared in the methods that have both. The methods disagree on it if two put it in opposite orders, each by more than any stated margin, and it's otherwise too close to tell if one is within that margin. Signs are counted likewise. A percentage is null where the mean size is within the margin. Agreement between methods doesn't show that they're right.", "quantities": [{"quantity": "the edge of an O drawn at random, in eV", "methods_and_checks": ["Plane-wave PAW DFT in VASP 6.6.1, with the potentials In_d, Ga_d_GW, Zn, O and H, at 450 eV, in a periodic amorphous cell of about 72 metal atoms, made self-consistent at the one k-point (¼, ¼, ¼). Each run begins with a rough one in PBEsol, which in a charged cell gives a BRMIX warning, as it starts from neutral atoms. Every run is a single point at a structure that r²SCAN relaxed in our DFT code, in a cell that a learned potential had quenched. The O K edge is the absorption of X-rays by one O's 1s electron, in the dipole approximation, as the mean of three polarisations. The cell is made self-consistent, without spin, with a whole 1s electron or half of one taken from that O and from the cell, in the meta-GGA r²SCAN or LAK. With that density held, the empty levels are found at four special k-points. A line's energy is its level, plus the cost in total energy of the whole hole in the same functional, plus one constant for each method, which puts crystalline ZnO's highest peak at 537.6 eV, the median of seven published spectra, which span 1.1 eV. Lines are Gaussians, 1 eV wide at half height, and there are no vibrations or excitations of a second electron. Everything is for 528 to 548 eV. The edge is where the cross-section first reaches 0.25 Mb, the mean energy is weighted by it, and a peak is a maximum that stands out by 3% of the highest. An initial-state shift is the depth of r²SCAN's 1s level with no hole, less the mean in the perfect cell. The O were drawn at random. In, Ga and Zn count as bonded to O within 2.65, 2.35 and 2.5 Å, and to H within 2.45, 2.2 and 2.25, and H to O within 1.3. At three sites in r²SCAN with a whole hole, a 3×3×3 mesh in place of the four k-points changed the cross-section by 1% on average, and moved the edge and peaks by at most 0.1 eV, though a faint peak can come or go. No larger cell was tried, and no second code has repeated a spectrum. Six measured peaks of crystalline β-Ga₂O₃, In₂O₃ and Mg(OH)₂ were compared with our nearest ones. On the scale that we had fixed beforehand, from the highest peaks of ZnO and MgO, r²SCAN's with a whole hole were 1.0 eV off on average, or 30% of the peaks' spacing, which misses our bar of 15%. That matched different peaks of MgO, so after seeing the spectra we set the scale here on ZnO alone. On it the miss is 0.5 eV (15%) with a whole hole in either functional, which is no fresh test. Half a hole does as well on the oxides, but gives no separate first peak in the hydroxide. The heights weren't checked, and we found no measured spectrum of a film like these or of a defect."], "members": [{"member": "cell 1, O 122 (Zn4)", "r²SCAN, whole hole": 532.09, "r²SCAN, half a hole": 531.92, "LAK, whole hole": 531.9}, {"member": "cell 1, O 132 (Ga2Zn2)", "r²SCAN, whole hole": 532.45, "r²SCAN, half a hole": 532.45, "LAK, whole hole": 532.34}, {"member": "cell 1, O 133 (GaZn2)", "r²SCAN, whole hole": 532.3, "r²SCAN, half a hole": 532.23, "LAK, whole hole": 532.18}, {"member": "cell 1, O 135 (Ga2Zn)", "r²SCAN, whole hole": 532.8, "r²SCAN, half a hole": 532.95, "LAK, whole hole": 532.69}, {"member": "cell 1, O 136 (Ga2Zn2)", "r²SCAN, whole hole": 532.77, "r²SCAN, half a hole": 532.81, "LAK, whole hole": 532.69}, {"member": "cell 1, O 147 (Ga3)", "r²SCAN, whole hole": 532.54, "r²SCAN, half a hole": 532.61, "LAK, whole hole": 532.48}, {"member": "cell 1, O 89 (GaZn3)", "r²SCAN, whole hole": 532.58, "r²SCAN, half a hole": 532.45, "LAK, whole hole": 532.43}, {"member": "cell 1, O 98 (GaZn3)", "r²SCAN, whole hole": 532.9, "r²SCAN, half a hole": 532.86, "LAK, whole hole": 532.76}, {"member": "cell 2, O 118 (GaZn2)", "r²SCAN, whole hole": 532.05, "r²SCAN, half a hole": 532.12, "LAK, whole hole": 532.04}, {"member": "cell 2, O 125 (Ga2Zn2)", "r²SCAN, whole hole": 532.76, "r²SCAN, half a hole": 532.75, "LAK, whole hole": 532.7}, {"member": "cell 2, O 137 (Zn4)", "r²SCAN, whole hole": 532.44, "r²SCAN, half a hole": 532.31, "LAK, whole hole": 532.35}, {"member": "cell 2, O 138 (GaZn2)", "r²SCAN, whole hole": 531.98, "r²SCAN, half a hole": 531.92, "LAK, whole hole": 531.93}, {"member": "cell 2, O 140 (GaZn2)", "r²SCAN, whole hole": 532.42, "r²SCAN, half a hole": 532.49, "LAK, whole hole": 532.28}, {"member": "cell 2, O 152 (GaZn3)", "r²SCAN, whole hole": 532.23, "r²SCAN, half a hole": 532.05, "LAK, whole hole": 532.12}, {"member": "cell 2, O 155 (GaZn3)", "r²SCAN, whole hole": 532.5, "r²SCAN, half a hole": 532.41, "LAK, whole hole": 532.35}, {"member": "cell 2, O 86 (GaZn3)", "r²SCAN, whole hole": 532.97, "r²SCAN, half a hole": 532.99, "LAK, whole hole": 532.8}, {"member": "cell 3, O 106 (GaZn3)", "r²SCAN, whole hole": 532.51, "r²SCAN, half a hole": 532.47, "LAK, whole hole": 532.4}, {"member": "cell 3, O 112 (Ga2Zn)", "r²SCAN, whole hole": 532.62, "r²SCAN, half a hole": 532.84, "LAK, whole hole": 532.6}, {"member": "cell 3, O 114 (GaZn3)", "r²SCAN, whole hole": 532.34, "r²SCAN, half a hole": 532.33, "LAK, whole hole": 532.18}, {"member": "cell 3, O 130 (Ga3)", "r²SCAN, whole hole": 533.28, "r²SCAN, half a hole": 533.28, "LAK, whole hole": 533.21}, {"member": "cell 3, O 133 (GaZn3)", "r²SCAN, whole hole": 532.41, "r²SCAN, half a hole": 532.42, "LAK, whole hole": 532.34}, {"member": "cell 3, O 143 (GaZn2)", "r²SCAN, whole hole": 532.17, "r²SCAN, half a hole": 532.17, "LAK, whole hole": 532.06}, {"member": "cell 3, O 144 (Ga2Zn)", "r²SCAN, whole hole": 532.39, "r²SCAN, half a hole": 532.49, "LAK, whole hole": 532.26}, {"member": "cell 3, O 97 (Ga2Zn)", "r²SCAN, whole hole": 532.48, "r²SCAN, half a hole": 532.52, "LAK, whole hole": 532.37}, {"member": "cell 4, O 117 (Zn4)", "r²SCAN, whole hole": 531.5, "r²SCAN, half a hole": 531.37, "LAK, whole hole": 531.37}, {"member": "cell 4, O 130 (Zn3)", "r²SCAN, whole hole": 531.69, "r²SCAN, half a hole": 531.6, "LAK, whole hole": 531.62}, {"member": "cell 4, O 133 (Ga2Zn)", "r²SCAN, whole hole": 532.6, "r²SCAN, half a hole": 532.7, "LAK, whole hole": 532.46}, {"member": "cell 4, O 136 (Ga2Zn)", "r²SCAN, whole hole": 532.68, "r²SCAN, half a hole": 532.73, "LAK, whole hole": 532.65}, {"member": "cell 4, O 150 (GaZn2)", "r²SCAN, whole hole": 532.31, "r²SCAN, half a hole": 532.21, "LAK, whole hole": 532.2}, {"member": "cell 4, O 154 (Ga2Zn)", "r²SCAN, whole hole": 532.72, "r²SCAN, half a hole": 532.87, "LAK, whole hole": 532.63}, {"member": "cell 4, O 87 (GaZn3)", "r²SCAN, whole hole": 532.24, "r²SCAN, half a hole": 532.42, "LAK, whole hole": 532.15}, {"member": "cell 4, O 97 (GaZn3)", "r²SCAN, whole hole": 532.59, "r²SCAN, half a hole": 532.69, "LAK, whole hole": 532.57}, {"member": "cell 5, O 105 (GaZn2)", "r²SCAN, whole hole": 532.13, "r²SCAN, half a hole": 532.15, "LAK, whole hole": 532.13}, {"member": "cell 5, O 117 (GaZn2)", "r²SCAN, whole hole": 532.3, "r²SCAN, half a hole": 532.28, "LAK, whole hole": 532.2}, {"member": "cell 5, O 141 (Ga2Zn)", "r²SCAN, whole hole": 532.5, "r²SCAN, half a hole": 532.53, "LAK, whole hole": 532.34}, {"member": "cell 5, O 143 (GaZn3)", "r²SCAN, whole hole": 532.62, "r²SCAN, half a hole": 532.54, "LAK, whole hole": 532.52}, {"member": "cell 5, O 144 (GaZn2)", "r²SCAN, whole hole": 532.34, "r²SCAN, half a hole": 532.31, "LAK, whole hole": 532.16}, {"member": "cell 5, O 79 (GaZn3)", "r²SCAN, whole hole": 532.33, "r²SCAN, half a hole": 532.4, "LAK, whole hole": 532.14}, {"member": "cell 5, O 85 (GaZn2)", "r²SCAN, whole hole": 532.32, "r²SCAN, half a hole": 532.33, "LAK, whole hole": 532.1}, {"member": "cell 5, O 93 (Ga2Zn)", "r²SCAN, whole hole": 532.56, "r²SCAN, half a hole": 532.6, "LAK, whole hole": 532.49}, {"member": "cell 6, O 107 (Ga2Zn)", "r²SCAN, whole hole": 532.65, "r²SCAN, half a hole": 532.68, "LAK, whole hole": 532.6}, {"member": "cell 6, O 110 (GaZn3)", "r²SCAN, whole hole": 532.84, "r²SCAN, half a hole": 532.87, "LAK, whole hole": 532.76}, {"member": "cell 6, O 115 (GaZn2)", "r²SCAN, whole hole": 532.09, "r²SCAN, half a hole": 532.05, "LAK, whole hole": 532.03}, {"member": "cell 6, O 122 (Zn3)", "r²SCAN, whole hole": 531.65, "r²SCAN, half a hole": 531.41, "LAK, whole hole": 531.51}, {"member": "cell 6, O 132 (Zn4)", "r²SCAN, whole hole": 532.18, "r²SCAN, half a hole": 532.1, "LAK, whole hole": 532.03}, {"member": "cell 6, O 83 (GaZn3)", "r²SCAN, whole hole": 533.05, "r²SCAN, half a hole": 533.05, "LAK, whole hole": 532.94}, {"member": "cell 6, O 86 (Ga2Zn2)", "r²SCAN, whole hole": 532.08, "r²SCAN, half a hole": 532.14, "LAK, whole hole": 532.04}, {"member": "cell 6, O 88 (Ga2Zn)", "r²SCAN, whole hole": 532.61, "r²SCAN, half a hole": 532.81, "LAK, whole hole": 532.51}, {"member": "cell 7, O 115 (Zn4)", "r²SCAN, whole hole": 532.34, "r²SCAN, half a hole": 532.22, "LAK, whole hole": 532.27}, {"member": "cell 7, O 137 (Zn4)", "r²SCAN, whole hole": 532.33, "r²SCAN, half a hole": 532.2, "LAK, whole hole": 532.19}, {"member": "cell 7, O 145 (Ga2Zn2)", "r²SCAN, whole hole": 533.12, "r²SCAN, half a hole": 533.1, "LAK, whole hole": 533.0}, {"member": "cell 7, O 146 (GaZn3)", "r²SCAN, whole hole": 532.5, "r²SCAN, half a hole": 532.38, "LAK, whole hole": 532.4}, {"member": "cell 7, O 150 (Ga2Zn)", "r²SCAN, whole hole": 532.49, "r²SCAN, half a hole": 532.42, "LAK, whole hole": 532.46}, {"member": "cell 7, O 73 (GaZn3)", "r²SCAN, whole hole": 531.93, "r²SCAN, half a hole": 531.93, "LAK, whole hole": 531.8}, {"member": "cell 7, O 76 (GaZn3)", "r²SCAN, whole hole": 532.2, "r²SCAN, half a hole": 532.24, "LAK, whole hole": 532.06}, {"member": "cell 7, O 96 (GaZn3)", "r²SCAN, whole hole": 532.68, "r²SCAN, half a hole": 532.62, "LAK, whole hole": 532.5}], "agreement": {"margin": 0.1, "all methods": {"on_each_member's_sign": {"agree": 56, "disagree": 0}, "on_each_pair's_order": {"agree": 1130, "disagree": 7, "too_close_to_tell": 403}}, "r²SCAN, half a hole against r²SCAN, whole hole": {"on_each_member's_sign": {"agree": 56, "disagree": 0}, "on_each_pair's_order": {"agree": 1175, "disagree": 2, "too_close_to_tell": 363}, "mean_difference": -0.00643, "mean_absolute_difference_as_percent_of_the_mean_size": 0.0, "mean_absolute_difference_in_changes_between_members_as_percent_of_their_mean_size": 28.3}, "LAK, whole hole against r²SCAN, whole hole": {"on_each_member's_sign": {"agree": 56, "disagree": 0}, "on_each_pair's_order": {"agree": 1206, "disagree": 0, "too_close_to_tell": 334}, "mean_difference": -0.105, "mean_absolute_difference_as_percent_of_the_mean_size": 0.0, "mean_absolute_difference_in_changes_between_members_as_percent_of_their_mean_size": 14.8}}}, {"quantity": "the mean energy of an O drawn at random, in eV", "methods_and_checks": ["Plane-wave PAW DFT in VASP 6.6.1, with the potentials In_d, Ga_d_GW, Zn, O and H, at 450 eV, in a periodic amorphous cell of about 72 metal atoms, made self-consistent at the one k-point (¼, ¼, ¼). Each run begins with a rough one in PBEsol, which in a charged cell gives a BRMIX warning, as it starts from neutral atoms. Every run is a single point at a structure that r²SCAN relaxed in our DFT code, in a cell that a learned potential had quenched. The O K edge is the absorption of X-rays by one O's 1s electron, in the dipole approximation, as the mean of three polarisations. The cell is made self-consistent, without spin, with a whole 1s electron or half of one taken from that O and from the cell, in the meta-GGA r²SCAN or LAK. With that density held, the empty levels are found at four special k-points. A line's energy is its level, plus the cost in total energy of the whole hole in the same functional, plus one constant for each method, which puts crystalline ZnO's highest peak at 537.6 eV, the median of seven published spectra, which span 1.1 eV. Lines are Gaussians, 1 eV wide at half height, and there are no vibrations or excitations of a second electron. Everything is for 528 to 548 eV. The edge is where the cross-section first reaches 0.25 Mb, the mean energy is weighted by it, and a peak is a maximum that stands out by 3% of the highest. An initial-state shift is the depth of r²SCAN's 1s level with no hole, less the mean in the perfect cell. The O were drawn at random. In, Ga and Zn count as bonded to O within 2.65, 2.35 and 2.5 Å, and to H within 2.45, 2.2 and 2.25, and H to O within 1.3. At three sites in r²SCAN with a whole hole, a 3×3×3 mesh in place of the four k-points changed the cross-section by 1% on average, and moved the edge and peaks by at most 0.1 eV, though a faint peak can come or go. No larger cell was tried, and no second code has repeated a spectrum. Six measured peaks of crystalline β-Ga₂O₃, In₂O₃ and Mg(OH)₂ were compared with our nearest ones. On the scale that we had fixed beforehand, from the highest peaks of ZnO and MgO, r²SCAN's with a whole hole were 1.0 eV off on average, or 30% of the peaks' spacing, which misses our bar of 15%. That matched different peaks of MgO, so after seeing the spectra we set the scale here on ZnO alone. On it the miss is 0.5 eV (15%) with a whole hole in either functional, which is no fresh test. Half a hole does as well on the oxides, but gives no separate first peak in the hydroxide. The heights weren't checked, and we found no measured spectrum of a film like these or of a defect."], "members": [{"member": "cell 1, O 122 (Zn4)", "r²SCAN, whole hole": 538.37, "r²SCAN, half a hole": 538.65, "LAK, whole hole": 538.28}, {"member": "cell 1, O 132 (Ga2Zn2)", "r²SCAN, whole hole": 538.71, "r²SCAN, half a hole": 539.14, "LAK, whole hole": 538.69}, {"member": "cell 1, O 133 (GaZn2)", "r²SCAN, whole hole": 538.94, "r²SCAN, half a hole": 539.27, "LAK, whole hole": 538.86}, {"member": "cell 1, O 135 (Ga2Zn)", "r²SCAN, whole hole": 538.74, "r²SCAN, half a hole": 539.19, "LAK, whole hole": 538.68}, {"member": "cell 1, O 136 (Ga2Zn2)", "r²SCAN, whole hole": 538.76, "r²SCAN, half a hole": 539.14, "LAK, whole hole": 538.72}, {"member": "cell 1, O 147 (Ga3)", "r²SCAN, whole hole": 538.73, "r²SCAN, half a hole": 539.15, "LAK, whole hole": 538.67}, {"member": "cell 1, O 89 (GaZn3)", "r²SCAN, whole hole": 538.65, "r²SCAN, half a hole": 538.96, "LAK, whole hole": 538.57}, {"member": "cell 1, O 98 (GaZn3)", "r²SCAN, whole hole": 538.57, "r²SCAN, half a hole": 539.01, "LAK, whole hole": 538.5}, {"member": "cell 2, O 118 (GaZn2)", "r²SCAN, whole hole": 538.38, "r²SCAN, half a hole": 538.68, "LAK, whole hole": 538.32}, {"member": "cell 2, O 125 (Ga2Zn2)", "r²SCAN, whole hole": 538.61, "r²SCAN, half a hole": 538.97, "LAK, whole hole": 538.59}, {"member": "cell 2, O 137 (Zn4)", "r²SCAN, whole hole": 538.48, "r²SCAN, half a hole": 538.72, "LAK, whole hole": 538.41}, {"member": "cell 2, O 138 (GaZn2)", "r²SCAN, whole hole": 538.53, "r²SCAN, half a hole": 538.77, "LAK, whole hole": 538.48}, {"member": "cell 2, O 140 (GaZn2)", "r²SCAN, whole hole": 538.87, "r²SCAN, half a hole": 539.25, "LAK, whole hole": 538.81}, {"member": "cell 2, O 152 (GaZn3)", "r²SCAN, whole hole": 538.43, "r²SCAN, half a hole": 538.62, "LAK, whole hole": 538.35}, {"member": "cell 2, O 155 (GaZn3)", "r²SCAN, whole hole": 538.97, "r²SCAN, half a hole": 539.29, "LAK, whole hole": 538.91}, {"member": "cell 2, O 86 (GaZn3)", "r²SCAN, whole hole": 538.86, "r²SCAN, half a hole": 539.31, "LAK, whole hole": 538.8}, {"member": "cell 3, O 106 (GaZn3)", "r²SCAN, whole hole": 538.56, "r²SCAN, half a hole": 538.89, "LAK, whole hole": 538.5}, {"member": "cell 3, O 112 (Ga2Zn)", "r²SCAN, whole hole": 538.68, "r²SCAN, half a hole": 539.14, "LAK, whole hole": 538.61}, {"member": "cell 3, O 114 (GaZn3)", "r²SCAN, whole hole": 538.57, "r²SCAN, half a hole": 538.94, "LAK, whole hole": 538.53}, {"member": "cell 3, O 130 (Ga3)", "r²SCAN, whole hole": 538.52, "r²SCAN, half a hole": 539.04, "LAK, whole hole": 538.46}, {"member": "cell 3, O 133 (GaZn3)", "r²SCAN, whole hole": 538.89, "r²SCAN, half a hole": 539.2, "LAK, whole hole": 538.84}, {"member": "cell 3, O 143 (GaZn2)", "r²SCAN, whole hole": 538.54, "r²SCAN, half a hole": 538.93, "LAK, whole hole": 538.47}, {"member": "cell 3, O 144 (Ga2Zn)", "r²SCAN, whole hole": 538.88, "r²SCAN, half a hole": 539.3, "LAK, whole hole": 538.82}, {"member": "cell 3, O 97 (Ga2Zn)", "r²SCAN, whole hole": 538.89, "r²SCAN, half a hole": 539.33, "LAK, whole hole": 538.86}, {"member": "cell 4, O 117 (Zn4)", "r²SCAN, whole hole": 538.63, "r²SCAN, half a hole": 538.82, "LAK, whole hole": 538.54}, {"member": "cell 4, O 130 (Zn3)", "r²SCAN, whole hole": 538.41, "r²SCAN, half a hole": 538.59, "LAK, whole hole": 538.35}, {"member": "cell 4, O 133 (Ga2Zn)", "r²SCAN, whole hole": 538.72, "r²SCAN, half a hole": 539.17, "LAK, whole hole": 538.68}, {"member": "cell 4, O 136 (Ga2Zn)", "r²SCAN, whole hole": 539.07, "r²SCAN, half a hole": 539.52, "LAK, whole hole": 539.03}, {"member": "cell 4, O 150 (GaZn2)", "r²SCAN, whole hole": 538.52, "r²SCAN, half a hole": 538.84, "LAK, whole hole": 538.47}, {"member": "cell 4, O 154 (Ga2Zn)", "r²SCAN, whole hole": 538.78, "r²SCAN, half a hole": 539.23, "LAK, whole hole": 538.71}, {"member": "cell 4, O 87 (GaZn3)", "r²SCAN, whole hole": 538.7, "r²SCAN, half a hole": 539.07, "LAK, whole hole": 538.64}, {"member": "cell 4, O 97 (GaZn3)", "r²SCAN, whole hole": 539.05, "r²SCAN, half a hole": 539.43, "LAK, whole hole": 539.02}, {"member": "cell 5, O 105 (GaZn2)", "r²SCAN, whole hole": 539.09, "r²SCAN, half a hole": 539.49, "LAK, whole hole": 539.05}, {"member": "cell 5, O 117 (GaZn2)", "r²SCAN, whole hole": 538.56, "r²SCAN, half a hole": 538.86, "LAK, whole hole": 538.48}, {"member": "cell 5, O 141 (Ga2Zn)", "r²SCAN, whole hole": 538.69, "r²SCAN, half a hole": 539.12, "LAK, whole hole": 538.63}, {"member": "cell 5, O 143 (GaZn3)", "r²SCAN, whole hole": 538.73, "r²SCAN, half a hole": 539.09, "LAK, whole hole": 538.69}, {"member": "cell 5, O 144 (GaZn2)", "r²SCAN, whole hole": 538.51, "r²SCAN, half a hole": 538.87, "LAK, whole hole": 538.44}, {"member": "cell 5, O 79 (GaZn3)", "r²SCAN, whole hole": 538.27, "r²SCAN, half a hole": 538.59, "LAK, whole hole": 538.19}, {"member": "cell 5, O 85 (GaZn2)", "r²SCAN, whole hole": 538.61, "r²SCAN, half a hole": 538.95, "LAK, whole hole": 538.49}, {"member": "cell 5, O 93 (Ga2Zn)", "r²SCAN, whole hole": 538.79, "r²SCAN, half a hole": 539.17, "LAK, whole hole": 538.74}, {"member": "cell 6, O 107 (Ga2Zn)", "r²SCAN, whole hole": 538.66, "r²SCAN, half a hole": 539.06, "LAK, whole hole": 538.64}, {"member": "cell 6, O 110 (GaZn3)", "r²SCAN, whole hole": 538.58, "r²SCAN, half a hole": 538.96, "LAK, whole hole": 538.54}, {"member": "cell 6, O 115 (GaZn2)", "r²SCAN, whole hole": 538.63, "r²SCAN, half a hole": 538.99, "LAK, whole hole": 538.57}, {"member": "cell 6, O 122 (Zn3)", "r²SCAN, whole hole": 538.63, "r²SCAN, half a hole": 538.84, "LAK, whole hole": 538.54}, {"member": "cell 6, O 132 (Zn4)", "r²SCAN, whole hole": 538.69, "r²SCAN, half a hole": 539.03, "LAK, whole hole": 538.6}, {"member": "cell 6, O 83 (GaZn3)", "r²SCAN, whole hole": 538.51, "r²SCAN, half a hole": 538.88, "LAK, whole hole": 538.44}, {"member": "cell 6, O 86 (Ga2Zn2)", "r²SCAN, whole hole": 538.65, "r²SCAN, half a hole": 539.02, "LAK, whole hole": 538.64}, {"member": "cell 6, O 88 (Ga2Zn)", "r²SCAN, whole hole": 538.45, "r²SCAN, half a hole": 538.87, "LAK, whole hole": 538.38}, {"member": "cell 7, O 115 (Zn4)", "r²SCAN, whole hole": 538.68, "r²SCAN, half a hole": 539.01, "LAK, whole hole": 538.62}, {"member": "cell 7, O 137 (Zn4)", "r²SCAN, whole hole": 538.87, "r²SCAN, half a hole": 539.12, "LAK, whole hole": 538.81}, {"member": "cell 7, O 145 (Ga2Zn2)", "r²SCAN, whole hole": 538.7, "r²SCAN, half a hole": 539.19, "LAK, whole hole": 538.66}, {"member": "cell 7, O 146 (GaZn3)", "r²SCAN, whole hole": 538.85, "r²SCAN, half a hole": 539.19, "LAK, whole hole": 538.8}, {"member": "cell 7, O 150 (Ga2Zn)", "r²SCAN, whole hole": 538.47, "r²SCAN, half a hole": 538.81, "LAK, whole hole": 538.46}, {"member": "cell 7, O 73 (GaZn3)", "r²SCAN, whole hole": 538.46, "r²SCAN, half a hole": 538.73, "LAK, whole hole": 538.38}, {"member": "cell 7, O 76 (GaZn3)", "r²SCAN, whole hole": 538.77, "r²SCAN, half a hole": 539.05, "LAK, whole hole": 538.73}, {"member": "cell 7, O 96 (GaZn3)", "r²SCAN, whole hole": 538.67, "r²SCAN, half a hole": 538.99, "LAK, whole hole": 538.59}], "agreement": {"margin": 0.1, "all methods": {"on_each_member's_sign": {"agree": 56, "disagree": 0}, "on_each_pair's_order": {"agree": 931, "disagree": 2, "too_close_to_tell": 607}}, "r²SCAN, half a hole against r²SCAN, whole hole": {"on_each_member's_sign": {"agree": 56, "disagree": 0}, "on_each_pair's_order": {"agree": 954, "disagree": 2, "too_close_to_tell": 584}, "mean_difference": 0.356, "mean_absolute_difference_as_percent_of_the_mean_size": 0.1, "mean_absolute_difference_in_changes_between_members_as_percent_of_their_mean_size": 42.4}, "LAK, whole hole against r²SCAN, whole hole": {"on_each_member's_sign": {"agree": 56, "disagree": 0}, "on_each_pair's_order": {"agree": 1022, "disagree": 0, "too_close_to_tell": 518}, "mean_difference": -0.058, "mean_absolute_difference_as_percent_of_the_mean_size": 0.0, "mean_absolute_difference_in_changes_between_members_as_percent_of_their_mean_size": 11.8}}}]}